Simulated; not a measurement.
{"formula": "Ce2Fe12Co5", "space_group": "R-3m", "property": "orbital make-up of the electronic states", "method": {"name": "r²SCAN, with Löwdin's projections of the states", "program": "our DFT code", "known_error": "In our tests on 61 crystals, our DFT code and VASP agreed within 0.05 eV on a centre and 1 point on a share nine times in ten, but another choice of orbitals often changes a share by 10 to 60% of itself, and typically moves a centre by 0.1 eV, or by 0.3 for an early metal's d and 0.7 for a metal's p."}, "notes": ["Our DFT code projects the states on free atoms' orbitals, made orthogonal by Löwdin's method, and our own script averages over energy, so counts and shares are approximate.", "A shell's centre is the mean energy of the middle 80% of its filled states, over all its element's atoms, and its marks are the means around their 10% and 90% points. Its count includes its share of the bonds, so a formally empty shell has one too.", "Energies are from the Fermi level, and states are counted down to −12 eV, or −17 for Ce 5d. A shell may have gaps between its marks, so its centre is a mean and needn't be a level. Weight in a distant band can pull a mark far out, and the centre too.", "Densities of states are of both spins, and are converged to about 5%, except beside narrow peaks and in dips. Those at the Fermi level are averaged over about 0.1 eV, so beside a steep edge they take in its tail.", "The rest of the states lies in shells that aren't named, such as most elements' outer s, or in no orbital, as between the atoms. Most metals' empty p shells aren't projected on, so their neighbours' counts and shares take in part of that weight.", "The d shell of Ce is wide enough to take in part of the neighbours' states, so its weight in the filled states and at the Fermi level can be too high.", "These states are calculated without spin–orbit coupling, which would split Ce 4f.", "The remaining notes are on the crystal's structure and ground state.", "r²SCAN leaves the 4f electron of trivalent Ce at the Fermi level, which can make an insulator a metal. A partly filled 4f shell has several states in r²SCAN, and a calculation can end in one that is up to 0.1 eV per atom above the lowest. r²SCAN puts the magnetic metals Cr, Fe and Co too low in energy beside many of their compounds, so one that has been made can seem unstable, most of all where that element is among its competing phases.", "r²SCAN can give a metal moments that are too large, or that the real one lacks, and can choose the wrong order."], "structure": {"cell": {"a": 8.492, "c": 12.457}, "sites": [["Ce", "6c", 0, 0, 0.3478], ["Fe", "18f", 0.293, 0, 0], ["Fe", "18h", 0.1622, 0.8378, 0.1741], ["Co", "6c", 0, 0, 0.0922], ["Co", "9d", 0.5, 0, 0.5]], "relaxed_in": "r²SCAN", "starting_structure": "a calculated one from the Materials Project"}, "values": {"filled_shells": {"Ce 5d": {"electrons_per_atom": 2.8, "centre_eV": -2.56, "lower_mark_eV": -5.0, "upper_mark_eV": -0.7}, "Ce 4f": {"electrons_per_atom": 1.0, "centre_eV": -0.79, "lower_mark_eV": -2.5, "upper_mark_eV": -0.1}, "Fe 3d": {"electrons_per_atom": 6.7, "centre_eV": -2.77, "lower_mark_eV": -4.6, "upper_mark_eV": -1.0}, "Co 3d": {"electrons_per_atom": 7.8, "centre_eV": -2.67, "lower_mark_eV": -4.6, "upper_mark_eV": -1.1}}, "states_at_the_fermi_level_per_eV_per_atom": 0.98, "mean_states_per_eV_per_atom_in_ranges_from_the_fermi_level": {"−1.5 to 0 eV": 0.98, "−0.3 to 0 eV": 0.79, "0 to 0.3 eV": 1.19, "0 to 1.5 eV": 1.72}, "shares_at_the_fermi_level_percent": {"Fe 3d": 44, "Co 3d": 22, "Ce 4f": 18, "Ce 5d": 5, "the rest": 11}, "states_at_the_fermi_level_per_eV_per_atom_of_its_element": {"Ce 5d": 0.49, "Ce 4f": 1.67, "Fe 3d": 0.68, "Co 3d": 0.83}}, "ground_state": {"method": "r²SCAN", "program": "our DFT code", "energy_above_hull_meV_per_atom": 125, "magnetic_order": "ferrimagnetic"}, "notes_on_the_results": {"notes": ["Within 1.5 eV of the Fermi level the density of states, per eV and atom and averaged over about 0.1 eV, is highest (3.31) at +1.20 eV. It stays above half of that from +1.02 to +1.43 eV. Within 1.5 eV of the Fermi level it is lowest (0.69) at −0.40 eV."]}, "run_times": {"this_property": ["Our DFT code, r²SCAN single point with density of states (19 atoms, 6×6×6 k-mesh, 11×11×11 k-mesh for the density of states, spin-polarised): 2.7 min on 16 vCPUs (AMD EPYC)."]}}